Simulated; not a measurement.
{"property": "formation energy and charge levels of a defect in a 2D semiconductor or insulator", "host": "monolayer InSe (GaSe type)", "formula": "InSe", "defect": "Nb on a site of Se", "symbol": "Nb_Se", "series": ["Atoms on a site of Se, in monolayer InSe, with what is put in changing", "Monolayers with Nb on the site of an anion, with the host changing"], "method": "Plane-wave PAW DFT in our DFT code, on a free-standing monolayer that repeats only in its plane, with no symmetry and no vibrations. r²SCAN+rVV10 made 110 rough relaxations in a cell of 36 sites at one k-point, from different sites, remade bonds, random moves and net spins, and from the lowest neutral shapes among 120 relaxations in a learned potential. The search had no starts from the learned potential PET-MAD. In 3,051 other cases its starts gave a neutral form over 0.1 eV (4% of a typical gap) below the other first starts' in 1.0%, and such a form of another defect in 2.4%. That test covered only neutral states. r²SCAN+rVV10 relaxed the lowest few at each charge in the main cell of 144 sites at Γ, and HSE06, which has no dispersion here, relaxed the lowest few of those, and each charge's shape at the next. r²SCAN+rVV10 also tried HSE06's lowest. rev-vdW-DF2 relaxed only r²SCAN+rVV10's lowest, or failing that HSE06's. Each of these three functionals has its own lattice, which is held. Forces were brought under 0.025 eV/Å. The charges from −2 to +2 were tried. The screened hybrid is a single point on HSE06's structure. It is r²SCAN with a share of exact exchange that follows the sheet's calculated screening, from 14% at short range to 100% at long range. Spin–orbit coupling is only in the values that name it, which are single points with any moment along the normal. Each listed charge's lowest state in the main cell was tested by our DFT code's search for lower electronic states. A charged cell is corrected to a lone defect by our own form of the dielectric-slab correction (after Komsa and others, Phys. Rev. X 4, 031044), with r²SCAN+rVV10's static polarisabilities and the far atoms' potentials.", "lab_check_and_known_error": "This kind missed its lab check for levels, sites and ionisation energies, and passed it for the type of doping. The levels were measured by tunnelling in Mo and W dichalcogenides on substrates, while these sheets are free, and are themselves uncertain by 0.1 to 0.35 eV. With spin–orbit shifts added, HSE06's one-electron levels missed 21 measured depths by 0.30 eV on average (14% of the gap, against a mark of 10%), mostly by being shallower, and ordered 87% of clearly different pairs rightly. Its charge transition levels missed 12 by 0.29 eV (15%), the screened hybrid's by 0.27 (14%), and both ordered only 55% rightly. HSE06 had the measured type of doping in 24 of 26 cases, and the site, shape or spin in 10 of 14, some of them measured on thicker crystals, and two hosts' ionisation energies missed by 3% on average. Before doubtful measurements were set aside those were 25 of 29, 10 of 15 and, for three hosts, 6%. No formation energy was checked against a measurement. In r²SCAN+rVV10, and mostly in Mo and W dichalcogenides, a cell about twice as large moved formation energies and levels by 0.02 eV on average (under 1% of the mean energy or gap), though a shallow carrier's can move by 0.2. In that functional VASP repeated 49 formation energies to 0.02 eV on average (0.7% of their mean size), and 99 levels to under 0.01 eV (0.3% of the gap). In 59 cases from across this kind, a search with three times the starts found an HSE06 state that was over 0.1 eV lower (4% of a typical gap) at 10 of 195 charges, by up to 0.85 eV, though at none in a Mo or W dichalcogenide.", "definitions": "A defect counts as named while its guests stay near their sites and no other atom leaves its own by most of a bond. Other defects of the same atoms, such as swaps, weren't searched in full. Charge transition levels are thermodynamic, between the lowest shapes and spins found at each charge, and include the weakly screened energy of charging a sheet in vacuum. Of the band gaps, only the screened hybrid's and G₀W₀'s have that energy too, so a level just beyond another method's edge (a negative depth) can be inside a free sheet's gap. The screened hybrid's depths can be a few tenths of an eV too large, as its gap is mostly wider than G₀W₀'s and lacks spin–orbit coupling. A substrate or a dielectric would narrow the gap, and make donors and acceptors shallower. A carrier spreads over the cell if its mean weight on the outer half of the atoms is over 60% of that on all. A charge that is only such a carrier isn't counted, and a method that doesn't hold a charge has no value for its levels. A defect that is positive at mid-gap acts as a donor, and one that is negative as an acceptor, while a neutral one may still be a deep trap. There two charges are given where a level lies within 0.1 eV, and a neutral defect's spread carrier counts as given up. The screening length is 2π times the in-plane polarisability. One-electron levels are Kohn–Sham eigenvalues above that method's valence band, aligned by the far atoms with no charge correction. They're among the ten bands on either side of the last filled one, less those that spread over the cell. Without spin or spin–orbit coupling each holds two electrons. HSE06's solid reservoirs have r²SCAN+rVV10's cells, which are scaled to its own minimum unless they hold layers, chains or molecules. In a limit that is rich in one of the host's elements, the monolayer sets the other's, and no further compound is considered. A method in which the monolayer is unstable against its elements has no such limits. Heights count from the bent sheet, and nearest atoms are in Å from the defect's middle, with z along the normal. Moments are Hirshfeld's. A small v is a vacancy.", "notes": ["In HSE06 and r²SCAN+rVV10 neutral Nb_Se is metastable, since the same atoms are lower as another defect, which is described at the end. No barrier between them was calculated, and no other neutral value is of that form.", "Nb_Se(-1) is counted, in r²SCAN+rVV10 and the runs that start from it, with another shape. There: One Nb lies 0.38 Å outwards and 1.33 Å sideways from a site of Se, with 4 In at 2.73, 2.75, 2.97 and 3.66 Å and 2 Se at 2.75 and 2.78 Å. Around a taken site of Se, In–In has closed from 4.01 to 3.30 Å. Of the host's atoms, these have drawn together: In–In from 4.01 to 3.24 Å. The sheet bends by 0.2 Å across the cell.", "At the charge -2, HSE06 didn't hold a further electron at the defect."], "host_values": {"lattice_constants_Å": {"HSE06": [4.039], "r²SCAN+rVV10": [4.007], "rev-vdW-DF2": [4.049]}, "bonds_in_HSE06_Å": {"In–Se": [2.65], "In–In": [2.8]}, "band_gap_eV": {"HSE06": 2.27, "screened hybrid": 3.18, "r²SCAN+rVV10": 2.07, "rev-vdW-DF2": 1.46, "r²SCAN+rVV10 with spin–orbit coupling": 2.05, "G₀W₀ from r²SCAN, on HSE06's structure": 3.02}, "valence_band_from_the_vacuum_eV": {"HSE06": -6.43, "screened hybrid": -6.95, "r²SCAN+rVV10": -6.27, "rev-vdW-DF2": -6.16, "r²SCAN+rVV10 with spin–orbit coupling": -6.24}, "static_screening_length_in_r²SCAN+rVV10_Å": 40.1, "carriers_trapped_by_the_perfect_sheet": {"about": "In the same cells and methods, the sheet with no defect was searched for a pair of holes or of electrons that traps itself, from joined atoms and broken bonds, and in HSE06 for a single carrier, from a few distortions. A positive depth means that they are lower trapped than in the band, and a negative one that the state is metastable. No barrier to trapping was calculated, and none of this was checked against a measurement.", "states": [{"carriers": "a hole", "structure_in_HSE06": "No bond is made or broken. The largest moment is 0.09 μB, on Se.", "transition": "(+1/0)", "above_the_valence_band_eV": {"HSE06": -0.24, "screened hybrid": 0.2}}, {"carriers": "two holes", "structure_in_HSE06": "One In lies 1.09 Å outwards from a site of In, with 3 Se at 2.52 Å. One In lies 1.09 Å outwards from a site of In, with 3 Se at 2.52 Å. Those two sites are 2.80 Å apart, one above the other.", "transition": "(+2/0)", "above_the_valence_band_eV": {"HSE06": -0.41, "screened hybrid": -0.05, "r²SCAN+rVV10": -0.74}}]}, "formation_energy_eV_per_formula_unit": {"HSE06": -1.29, "r²SCAN+rVV10": -1.2, "rev-vdW-DF2": -0.89}}, "formation_energy_when_neutral_eV": {"caution": "Some of these results are doubtful; see the notes after them.", "from bcc Nb and solid Se (P3_121)": {"HSE06": 5.35, "r²SCAN+rVV10": 5.44, "rev-vdW-DF2": 5.17}, "on the two limits": "They are lower bounds, since a guest's own compounds with the host's elements may form first, which can raise them by several eV.", "In-rich, with Nb from bcc Nb": {"HSE06": 4.06, "r²SCAN+rVV10": 4.24, "rev-vdW-DF2": 4.28}, "Se-rich, with Nb from bcc Nb": {"HSE06": 5.35, "r²SCAN+rVV10": 5.44, "rev-vdW-DF2": 5.17}, "notes_on_the_results": {"caution": ["At the charge 0 the same atoms were 1.7 eV lower as another defect, in HSE06, which isn't counted."]}}, "charge_with_the_Fermi_level_at_mid_gap": {"HSE06": "0", "screened hybrid": "0", "r²SCAN+rVV10": "0", "rev-vdW-DF2": "0"}, "charges_stable_within_the_gap": {"HSE06": [1, 0, -1], "screened hybrid": [1, 0, -1]}, "charge_transition_levels": [{"transition": "(+2/+1)", "caution": "Some of these results are doubtful; see the notes after them.", "from_the_vacuum_eV": {"HSE06": -7.03, "screened hybrid": -7.14, "r²SCAN+rVV10": -7.07, "rev-vdW-DF2": -7.12, "r²SCAN+rVV10 with spin–orbit coupling": -7.07}, "above_the_valence_band_eV": {"HSE06": -0.59, "screened hybrid": -0.2, "r²SCAN+rVV10": -0.8, "rev-vdW-DF2": -0.97, "r²SCAN+rVV10 with spin–orbit coupling": -0.83}, "below_the_conduction_band_eV": {"HSE06": 2.86, "screened hybrid": 3.38, "r²SCAN+rVV10": 2.87, "rev-vdW-DF2": 2.43, "r²SCAN+rVV10 with spin–orbit coupling": 2.87}, "notes_on_the_results": {"caution": ["In HSE06 and the screened hybrid the perfect sheet's own level for trapped holes is deeper than this one or within 0.2 eV of it, so in this step the defect holds them little better, if at all. At the charge +2 the same atoms were 0.4 eV lower as another defect, in HSE06, which isn't counted."]}}, {"transition": "(+1/0)", "caution": "Some of these results are doubtful; see the notes after them.", "from_the_vacuum_eV": {"HSE06": -5.52, "screened hybrid": -5.56, "r²SCAN+rVV10": -5.56, "rev-vdW-DF2": -5.74, "r²SCAN+rVV10 with spin–orbit coupling": -5.56}, "above_the_valence_band_eV": {"HSE06": 0.92, "screened hybrid": 1.39, "r²SCAN+rVV10": 0.71, "rev-vdW-DF2": 0.42, "r²SCAN+rVV10 with spin–orbit coupling": 0.68}, "below_the_conduction_band_eV": {"HSE06": 1.35, "screened hybrid": 1.79, "r²SCAN+rVV10": 1.36, "rev-vdW-DF2": 1.04, "r²SCAN+rVV10 with spin–orbit coupling": 1.36}, "notes_on_the_results": {"caution": ["At the charge 0 the same atoms were 1.7 eV lower as another defect, in HSE06, which isn't counted."]}}, {"transition": "(0/-1)", "caution": "Some of these results are doubtful; see the notes after them.", "from_the_vacuum_eV": {"HSE06": -4.36, "screened hybrid": -4.39, "r²SCAN+rVV10": -4.35, "rev-vdW-DF2": -4.47, "r²SCAN+rVV10 with spin–orbit coupling": -4.34}, "above_the_valence_band_eV": {"HSE06": 2.08, "screened hybrid": 2.56, "r²SCAN+rVV10": 1.92, "rev-vdW-DF2": 1.69, "r²SCAN+rVV10 with spin–orbit coupling": 1.9}, "below_the_conduction_band_eV": {"HSE06": 0.19, "screened hybrid": 0.62, "r²SCAN+rVV10": 0.15, "rev-vdW-DF2": -0.23, "r²SCAN+rVV10 with spin–orbit coupling": 0.15}, "notes_on_the_results": {"caution": ["At the charge -1, r²SCAN+rVV10 has another shape or spin than HSE06, and rev-vdW-DF2 starts from that. At the charge 0 the same atoms were 1.7 eV lower as another defect, in HSE06, which isn't counted."]}}], "agreement_of_the_methods": "HSE06, r²SCAN+rVV10 and rev-vdW-DF2 agree on the sign of the formation energy from the elements, and span 0.27 eV, or 5% of the largest. HSE06, screened hybrid, r²SCAN+rVV10 and rev-vdW-DF2 agree on its charge at mid-gap. From the vacuum, the 4 functionals' (+2/+1) levels span 0.11 eV, or 5% of HSE06's gap. From the vacuum, the 4 functionals' (+1/0) levels span 0.22 eV, or 10% of HSE06's gap. From the vacuum, the 4 functionals' (0/-1) levels span 0.12 eV, or 5% of HSE06's gap.", "states": [{"charge": 2, "method": "HSE06", "net_spin_μB": 3, "structure": "One Nb lies 0.61 Å outwards and 1.39 Å sideways from a site of Se, with 2 Se at 2.64 Å and 3 In at 2.95 and 3.33 (×2) Å. Around a taken site of Se, In–In has closed from 4.04 to 3.27 Å. The sheet bends by 0.3 Å across the cell.", "largest_moments_μB": ["Nb 2.55", "In 0.13", "Se 0.07", "Se 0.07"], "Bader_charges_e": ["Nb +0.92"], "one_electron_levels_in_the_gap_eV": {"HSE06": ["1.36: up, empty, 63% on Nb, 19% on Se, 18% on In", "1.47: up, empty, 52% on Nb, 26% on In, 22% on Se", "1.87: up, empty, 58% on In, 30% on Se, 12% on Nb", "2.18: up, empty, 49% on In, 46% on Se, 5% on Nb", "0.06: down, filled, 62% on Se, 36% on In", "1.36: down, empty, 50% on In, 28% on Nb, 22% on Se", "1.53: down, empty, 45% on In, 27% on Nb, 27% on Se", "2.01: down, empty, 40% on Se, 38% on In, 22% on Nb", "2.18: down, empty, 42% on In, 35% on Se, 23% on Nb", "2.26: down, empty, 43% on Se, 39% on In, 18% on Nb"], "r²SCAN+rVV10 with spin–orbit coupling": ["0.86: empty", "0.93: empty", "1.01: empty", "1.10: empty", "1.49: empty", "1.63: empty", "1.71: empty", "1.90 (×2): empty", "2.02 (×2): empty", "2.05: empty"]}, "charge_correction_eV": 2.81, "nearest_atoms": ["Nb 0.00 -0.70 2.96", "In -1.63 1.68 1.29", "In 1.64 1.69 1.29", "Se -1.81 -2.54 2.39", "Se 1.81 -2.53 2.40", "In 0.01 -2.15 0.40", "Se -3.81 0.70 2.53", "Se 3.82 0.70 2.53", "Se -1.94 4.03 2.53", "Se 1.94 4.04 2.53"], "next_states_found": [{"higher_by_eV": {"HSE06": 0.19}, "net_spin_μB": 5, "structure": "One Nb lies 0.23 Å outwards and 1.30 Å sideways from a site of Se, with 2 Se at 2.71 and 2.76 Å and 3 In at 2.92, 2.97 and 3.28 Å. The sheet bends by 0.2 Å across the cell."}, {"higher_by_eV": {"HSE06": 0.22}, "net_spin_μB": 1, "structure": "One In lies 0.92 Å inwards and 0.63 Å sideways from a site of In, with 1 Nb at 2.65 Å and 3 In at 2.75 and 3.30 (×2) Å. From it, that site's other neighbours are 2 Se at 3.37 Å. One Nb lies 0.48 Å beyond the sheet's outer plane of atoms, with 2 Se at 2.45 Å and 3 In at 2.65 and 3.48 (×2) Å. A site of Se is empty, and around it In–In is 3.41 Å, against 4.04 Å in the perfect sheet. Those two sites are 2.64 Å apart. The sheet bends by 0.3 Å across the cell."}]}, {"charge": 1, "method": "HSE06", "net_spin_μB": 2, "structure": "One Nb lies 0.40 Å beyond the sheet's outer plane of atoms, in a hollow, with 2 Se at 2.61 Å and 4 In at 2.83 (×2), 3.50 and 3.57 Å. A site of Se is empty, and around it In–In is 3.27 (×2) and 4.10 Å, against 4.04 Å in the perfect sheet. The sheet bends by 0.2 Å across the cell.", "largest_moments_μB": ["Nb 1.81"], "Bader_charges_e": ["Nb +0.91"], "one_electron_levels_in_the_gap_eV": {"HSE06": ["0.11: up, filled, 59% on Se, 36% on In, 5% on Nb", "1.94 (×2): up, empty, 59% on Nb, 22% on Se, 19% on In", "0.14: down, filled, 55% on Se, 40% on In, 5% on Nb", "0.28: down, filled, 41% on In, 31% on Se, 28% on Nb", "1.72: down, empty, 43% on In, 31% on Nb, 26% on Se"], "r²SCAN+rVV10 with spin–orbit coupling": ["0.04: filled", "0.12 (×2): filled", "0.27: filled", "1.28: empty", "1.36: empty", "1.47: empty", "1.93: empty", "1.97 (×2): empty", "2.04: empty"]}, "charge_correction_eV": 0.71, "nearest_atoms": ["Nb -0.64 -0.37 2.88", "In 2.12 1.22 1.46", "Se -3.13 0.37 2.58", "Se -1.24 -2.89 2.57", "In 0.97 -1.81 1.04", "In -1.09 1.74 1.04", "In -3.40 -1.96 1.26", "Se 4.45 0.33 2.56", "Se 2.51 3.69 2.56", "Se -1.40 3.88 2.54", "Se 2.66 -3.16 2.54"], "next_states_found": [{"higher_by_eV": {"HSE06": 0.33}, "net_spin_μB": 4, "structure": "One Nb lies 0.33 Å outwards and 1.31 Å sideways from a site of Se, with 2 Se at 2.72 and 2.77 Å and 3 In at 2.91 (×2) and 3.29 Å. Of the host's atoms, these have drawn together: In–In from 4.04 to 3.20 Å. The sheet bends by 0.2 Å across the cell."}]}, {"charge": 0, "method": "HSE06", "net_spin_μB": 1, "structure": "One Nb lies 0.39 Å outwards and 1.33 Å sideways from a site of Se, with 2 Se at 2.69 Å and 3 In at 2.77 (×2) and 3.10 Å. Around a taken site of Se, In–In has closed from 4.04 to 3.29 Å (×2). The sheet bends by 0.2 Å across the cell.", "largest_moments_μB": ["Nb 1.06"], "Bader_charges_e": ["Nb +0.83"], "one_electron_levels_in_the_gap_eV": {"HSE06": ["0.07: up, filled, 66% on Se, 34% on In", "0.16 (×2): up, filled, 48% on Nb, 29% on Se, 24% on In", "0.34 (×2): up, filled, 38% on Se, 36% on In, 26% on Nb", "0.07: down, filled, 66% on Se, 34% on In", "0.32: down, filled, 53% on Se, 42% on In", "0.39: down, filled, 39% on In, 32% on Nb, 29% on Se", "0.72: down, filled, 39% on Nb, 37% on In, 24% on Se"], "r²SCAN+rVV10 with spin–orbit coupling": ["0.07 (×2): filled", "0.22: filled", "0.28: filled", "0.31: filled", "0.38: filled", "0.42: filled", "0.48: filled", "0.72: filled", "1.75: empty", "1.97: empty"]}, "nearest_atoms": ["Nb 0.58 -0.33 2.86", "In -1.93 1.12 1.77", "Se 1.37 -2.89 2.63", "Se 3.19 0.26 2.63", "In 1.22 1.56 0.96", "In -0.74 -1.84 0.95", "In 3.47 -2.00 1.27", "Se -2.47 3.71 2.62", "Se -4.44 0.28 2.62", "Se -2.52 -3.15 2.48", "Se 1.47 3.76 2.49"], "next_states_found": [{"higher_by_eV": {"HSE06": 0.14}, "net_spin_μB": 3, "structure": "One Nb lies 0.30 Å outwards and 1.36 Å sideways from a site of Se, with 2 Se at 2.69 and 2.77 Å and 4 In at 2.79, 2.82, 3.17 and 3.60 Å. Around a taken site of Se, In–In has closed from 4.04 to 3.33 Å. Of the host's atoms, these have drawn together: In–In from 4.04 to 3.17 Å. The sheet bends by 0.2 Å across the cell."}, {"higher_by_eV": {"HSE06": 0.15}, "net_spin_μB": 1, "structure": "One Nb lies 0.48 Å beyond the sheet's outer plane of atoms, with 3 In at 2.62 and 3.03 (×2) Å and 2 Se at 2.63 Å. A site of Se is empty, and around it In–In is 3.34 Å, against 4.04 Å in the perfect sheet. Of the host's atoms, these have drawn apart: In–Se from 2.65 to 3.18 Å (×2). The sheet bends by 0.2 Å across the cell."}]}, {"charge": -1, "method": "HSE06", "net_spin_μB": 2, "structure": "One Nb lies 0.43 Å beyond the sheet's outer plane of atoms, with 3 In at 2.62, 2.95 and 2.98 Å and 2 Se at 2.66 and 2.71 Å. A site of Se is empty, and around it In–In is 3.30, 3.34 and 3.41 Å, against 4.04 Å in the perfect sheet. Of the host's atoms, these have drawn apart: In–Se from 2.65 to 3.20 Å and In–Se from 2.65 to 3.49 Å. The sheet bends by 0.2 Å across the cell.", "largest_moments_μB": ["Nb 1.77", "Se 0.08", "In 0.07"], "Bader_charges_e": ["Nb +0.80"], "one_electron_levels_in_the_gap_eV": {"HSE06": ["0.06: up, filled, 64% on Se, 34% on In", "0.09: up, filled, 64% on Se, 35% on In", "0.35 (×2): up, filled, 40% on Se, 37% on In, 22% on Nb", "0.66: up, filled, 39% on Nb, 34% on In, 27% on Se", "0.75: up, filled, 49% on Nb, 26% on In, 25% on Se", "1.02: up, filled, 59% on Nb, 23% on Se, 19% on In", "0.08 (×2): down, filled, 64% on Se, 34% on In", "0.40: down, filled, 49% on Se, 46% on In, 5% on Nb", "0.75: down, filled, 44% on In, 29% on Se, 27% on Nb", "1.01: down, filled, 49% on In, 30% on Se, 21% on Nb"], "r²SCAN+rVV10 with spin–orbit coupling": ["0.12 (×2): filled", "0.43: filled", "0.51: filled", "0.57: filled", "0.68: filled", "0.77: filled", "0.80: filled", "1.08: filled", "1.41: filled"]}, "charge_correction_eV": 0.64, "nearest_atoms": ["Nb 0.05 -0.71 2.91", "In -1.70 1.41 1.84", "In 1.63 1.40 1.51", "In -0.06 -1.18 0.33", "Se -1.90 -2.49 2.59", "Se 1.94 -2.65 2.79", "Se 1.93 3.97 2.57", "Se -2.06 4.05 2.63", "Se 4.04 0.69 2.59"], "next_states_found": [{"higher_by_eV": {"HSE06": 0.01}, "net_spin_μB": 2, "structure": "One Nb lies 0.39 Å outwards and 1.33 Å sideways from a site of Se, with 3 In at 2.75 (×2) and 2.99 Å and 2 Se at 2.76 and 2.80 Å. Around a taken site of Se, In–In has closed from 4.04 to 3.28 Å and In–In has closed from 4.04 to 3.34 Å. The sheet bends by 0.2 Å across the cell."}, {"higher_by_eV": {"HSE06": 0.29}, "net_spin_μB": 4, "structure": "One Nb lies 0.08 Å beyond the sheet's outer plane of atoms, in a hollow, with 4 In at 2.75 (×2), 3.02 and 3.34 Å and 2 Se at 2.77 Å. A site of Se is empty, and around it In–In is 3.20 (×2) and 4.47 Å, against 4.04 Å in the perfect sheet. Of the host's atoms, these have drawn together: In–In from 4.04 to 3.19 Å and In–In from 4.04 to 3.20 Å."}]}], "lowest_neutral_shapes_of_the_search": [{"method": "r²SCAN+rVV10, roughly, in the small cell", "above_the_lowest_eV": 0.0, "net_spin_μB": 1, "structure": "One Nb lies 0.44 Å outwards and 1.37 Å sideways from a site of Se, with 2 Se at 2.62 and 2.73 Å and 4 In at 2.77, 2.79, 3.12 and 3.67 Å. Of the host's atoms, these have drawn together: In–In from 4.01 to 3.23 Å and In–In from 4.01 to 3.27 Å."}, {"method": "r²SCAN+rVV10, roughly, in the small cell", "above_the_lowest_eV": 0.1, "net_spin_μB": 1, "structure": "One Nb lies 0.52 Å beyond the sheet's outer plane of atoms, in a hollow, with 2 Se at 2.57 and 2.71 Å and 3 In at 2.65, 2.96 and 3.06 Å. A site of Se is empty, and around it In–In is 3.23, 3.35 and 3.53 Å, against 4.01 Å in the perfect sheet. Of the host's atoms, these have drawn together: In–In from 4.01 to 3.23 Å. Of the host's atoms, these have drawn apart: In–Se from 2.64 to 3.27 Å. The sheet bends by 0.2 Å across the cell."}, {"method": "r²SCAN+rVV10, roughly, in the small cell", "above_the_lowest_eV": 0.38, "net_spin_μB": 3, "structure": "One Nb lies 0.32 Å outwards and 1.25 Å sideways from a site of Se, with 2 Se at 2.76 and 2.80 Å and 3 In at 2.83 and 2.90 (×2) Å. Around a taken site of Se, In–In has closed from 4.01 to 3.29 Å. The sheet bends by 0.2 Å across the cell."}, {"method": "r²SCAN+rVV10, roughly, in the small cell", "above_the_lowest_eV": 0.74, "net_spin_μB": 5, "structure": "One Nb lies 0.25 Å outwards and 1.14 Å sideways from a site of Se, with 3 In at 2.80 and 2.94 (×2) Å and 2 Se at 2.88 and 2.98 Å. Of the host's atoms, these have drawn together: In–In from 4.01 to 3.23 Å. The sheet bends by 0.1 Å across the cell."}], "the_same_neutral_atoms_as_another_defect": {"lower_by_eV": {"HSE06": 1.69, "r²SCAN+rVV10": 1.51}, "method": "HSE06", "net_spin_μB": 1, "structure": "One Nb lies 0.12 Å from the sheet's middle plane, in line with a site of Se along the normal, with 6 In at 2.75 (×3) and 2.83 (×3) Å and 1 Se at 2.84 Å. A site of Se is empty, and around it In–In is 3.59 (×2) and 3.74 Å, against 4.04 Å in the perfect sheet. Of the host's atoms, these have drawn apart: In–In from 2.80 to 3.31 Å (×2)."}, "run_times": ["r²SCAN+rVV10 single point in our DFT code (36 atoms): 12 s on 4 vCPUs (AMD EPYC).", "r²SCAN+rVV10 rough relaxations of the search, up to eight in turn, in our DFT code, 27 runs (36 atoms): 72 to 2,637 s each on 4 vCPUs (AMD EPYC 9755).", "relaxations with a learned potential, and not DFT (36 atoms): 2 s on one shared H100.", "r²SCAN+rVV10 single point in our DFT code, 6 runs (144 atoms): 79 to 433 s each on 16 vCPUs (AMD EPYC, AMD EPYC 9755).", "r²SCAN+rVV10 relaxation in our DFT code, 20 runs (144 atoms): 320 to 1,377 s each on 16 vCPUs (AMD EPYC 9755, Intel Xeon 6975P-C).", "HSE06 single point in our DFT code (144 atoms): 15 s on one H200.", "HSE06 relaxation in our DFT code, 22 runs (144 atoms): 25 to 67 s each on one H100.", "r²SCAN+rVV10 relaxation in our DFT code, in which at least one calculation stopped for want of memory (144 atoms): 1,097 s on 16 vCPUs (AMD EPYC 9755).", "r²SCAN+rVV10 relaxation in our DFT code (144 atoms): 27 s on one H100.", "r²SCAN+rVV10 search for a lower electronic state in our DFT code, 6 runs (144 atoms): 711 to 1,220 s each on 16 vCPUs (AMD EPYC 9755, Intel Xeon 6975P-C).", "HSE06 search for a lower electronic state in our DFT code, 6 runs (144 atoms): 58 to 84 s each on one H100.", "screened hybrid single point in our DFT code (144 atoms): 53 s on one H200.", "screened hybrid single point with a search for a lower electronic state in our DFT code, 4 runs (144 atoms): 206 to 256 s each on one H100.", "rev-vdW-DF2 single point in our DFT code (144 atoms): 48 s on 16 vCPUs (AMD EPYC).", "rev-vdW-DF2 relaxation with a search for a lower electronic state in our DFT code, 4 runs (144 atoms): 737 to 872 s each on 16 vCPUs (AMD EPYC 9755).", "r²SCAN+rVV10 spin–orbit single point in our DFT code (144 atoms): 18 s on one H200.", "r²SCAN+rVV10 spin–orbit single point with a search for a lower electronic state in our DFT code, 4 runs (144 atoms): 54 to 77 s each on one H100."]}